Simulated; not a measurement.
{"formula": "Ba3ScTi2O9", "space_group": "P-3m1", "property": "electric field gradients and quadrupole couplings", "method": {"name": "r²SCAN", "program": "dft", "known_error": "In our tests on 74 crystals, none a known magnet or with a U, 83 quadrupole couplings lay typically 10% from the measured ones, but small ones can be far off, and in four salts with nearly degenerate d orbitals Fe's Mössbauer splittings were mostly 1.6 to 3 times too large."}, "notes": ["The gradients are for atoms at rest. Vzz is the tensor's principal value of largest size. A coupling is the size of eQVzz/h, for the isotope's tabulated quadrupole moment Q (Stone, IAEA, INDC(NDS)-0833, 2021). A site's number counts its element's sites in the structure's order.", "The gradients are those of the magnetic state, whose order, uneven filling of the orbitals or slight distortion can give a site a gradient or an asymmetry that the structure's symmetry forbids. Where it makes a site's atoms differ, the largest is given. An NQR line leaves out the hyperfine field of that order, which would split it.", "The remaining notes are on the crystal's structure and ground state.", "r²SCAN can give a metal moments that are too large, or that the real one lacks, and can choose the wrong order."], "caution": "Some of these results are doubtful; see the notes after them.", "values": {"sites": {"Ba1": {"Vzz_1e21_V_per_m2": 0.94, "asymmetry": 0.0, "isotope": "137Ba", "quadrupole_coupling_size_MHz": 5.37, "highest_NQR_line_MHz": 2.69}, "Ba2": {"Vzz_1e21_V_per_m2": -0.41, "asymmetry": 0.0, "isotope": "137Ba", "quadrupole_coupling_size_MHz": 2.37, "highest_NQR_line_MHz": 1.18}, "Sc": {"Vzz_1e21_V_per_m2": -0.36, "asymmetry": 0.0, "Vzz_axis": "along c", "isotope": "45Sc", "quadrupole_coupling_size_MHz": 1.93, "highest_NQR_line_MHz": 0.414}, "Ti": {"Vzz_1e21_V_per_m2": 0.34, "asymmetry": 0.0, "isotope": "49Ti", "quadrupole_coupling_size_MHz": 2.03, "highest_NQR_line_MHz": 0.436}, "O1": {"Vzz_1e21_V_per_m2": -1.19, "asymmetry": 0.62, "isotope": "17O", "quadrupole_coupling_size_MHz": 0.734, "highest_NQR_line_MHz": 0.207}, "O2": {"Vzz_1e21_V_per_m2": 0.37, "asymmetry": 0.9, "isotope": "17O", "quadrupole_coupling_size_MHz": 0.227, "highest_NQR_line_MHz": 0.061}}}, "structure": {"cell": {"a": 5.737, "c": 7.042}, "sites": [["Ba", "1a", 0, 0, 0], ["Ba", "2d", "1/3", "2/3", 0.3292], ["Sc", "1b", 0, 0, 0.5], ["Ti", "2d", "1/3", "2/3", 0.8257], ["O", "3e", 0.5, 0, 0], ["O", "6i", 0.1726, 0.8274, 0.6751]], "relaxed_in": "r²SCAN", "starting_structure": "a calculated one from the Alexandria database"}, "ground_state": {"method": "r²SCAN", "program": "dft", "energy_above_hull_meV_per_atom": 26, "magnetic_order": "ferromagnetic", "kind_of_order_is_decided_in_this_method": false}, "notes_on_the_results": {"notes": ["At Ba1, Ba2, Ti, O1 and O2, a coarser mesh of k-points may change the gradient by up to a quarter, or by 0.04 × 10²¹ V/m² where it is small.", "Where the asymmetry is near 1, Vzz's sign and axis say little.", "The remaining notes are on the crystal's structure and ground state.", "The magnetic order is undecided, since the lowest states are too close to rank with confidence.", "The ground state's Fermi level lies about 0.2 eV below a gap of about 2.7 eV, with 1 hole between them for every 15 atoms. The crystal's carriers and moments are those of holes in its anions' p bands. A functional without exact exchange spreads such holes too far, and so can a hybrid on the same symmetric structure. A real crystal would probably trap them, on single anions or in bonds between two, and not be a magnetic metal."]}, "run_times": {"this_property": ["r²SCAN single point with electric field gradients, 2 runs (15 atoms, spin-polarised): 23 s (525 k-points) and 29 s (972 k-points) on 16 vCPUs (AMD EPYC)."]}}